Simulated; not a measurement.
{"formula": "Rb2Na3CuAs2", "space_group": "P6_3/mmc", "property": "effective masses", "method": {"name": "r²SCAN+rVV10 without spin–orbit coupling or phonons, as the bare bands' conductivity masses, averaged over each edge's carriers at 300 K", "program": "The DFT code and BoltzTraP2 26.3.1", "known_error": "In our tests against HSE06 with spin–orbit coupling, r²SCAN's mean masses were 8% off for the electrons of 12 semiconductors and 13% off for the holes of nine, which were mostly too light."}, "notes": ["A carrier's mass is the harmonic mean over directions.", "The distance to the next band is the least at one k-point, among the states within 0.1 eV of the edge.", "Spin–orbit coupling splits a degenerate valence top, and can make the holes' density-of-states mass lighter."], "caution": "The crystal's structure or ground state is in some doubt; see the notes after the results.", "values": {"electron_mass_mₑ": 0.25, "electron_density_of_states_mass_mₑ": 0.25, "effective_density_of_conduction_states_at_300_K_per_cm3": 3.1e+18, "conduction_bottom_at": "Γ", "distance_to_the_next_conduction_band_eV": 0.58, "hole_mass_mₑ": 2.2, "hole_masses_by_direction_mₑ": {"in the ab plane": 3.0, "along c": 1.4}, "hole_density_of_states_mass_mₑ": 4.1, "effective_density_of_valence_states_at_300_K_per_cm3": 2.1e+20, "valence_top_at": "Γ", "distance_to_the_next_valence_band_eV": 0.0}, "structure": {"cell": {"a": 5.208, "c": 19.663}, "sites": [["Rb", "4f", "1/3", "2/3", 0.0521], ["Na", "2c", "1/3", "2/3", 0.25], ["Na", "4e", 0, 0, 0.1609], ["Cu", "2d", "1/3", "2/3", 0.75], ["As", "4f", "1/3", "2/3", 0.6349]], "relaxed_in": "r²SCAN+rVV10", "starting_structure": "a calculated one, made by putting other elements into a structure from the Materials Project or the Crystallography Open Database and relaxing it with the learned potential PET-OMat"}, "ground_state": {"method": "r²SCAN+rVV10", "program": "dft", "energy_above_hull_meV_per_atom": 40, "magnetic_order": "none"}, "notes_on_the_results": {"notes": ["Two bands meet at the valence top, to within 5 meV.", "The remaining notes are on the crystal's structure and ground state.", "At its size, the gap in r²SCAN+rVV10 is typically 20 to 40% too narrow, by our tests, and can be under half the real one."]}, "run_times": {"this_property": ["r²SCAN+rVV10 single point with band energies, 5 runs (16 atoms, 72 k-points): from 12 s (bands at 20 k-points) to 35 s (bands at 320 k-points) on 16 vCPUs (Intel Xeon), summing to 1.9 min.", "r²SCAN+rVV10 single point with band energies, 2 runs (16 atoms, 72 k-points): 22 s (bands at 1 k-point) and 29 s (bands at 10 k-points) on 4 vCPUs (Intel Xeon).", "BoltzTraP2, band interpolation and Boltzmann transport (16 atoms, 6 bands, 148 irreducible k-points): 13 s on 4 vCPUs (AMD EPYC).", "Together these used 35 vCPU-minutes."]}}